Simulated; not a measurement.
{"formula": "Mn3Fe3(PO4)4", "space_group": "P2_1", "property": "Bader charges", "method": {"name": "r²SCAN+U (U = 1.7 eV on Mn and 2.5 eV on Fe), with Bader's analysis of the density", "program": "our DFT code", "known_error": "In our tests on over 100 crystals, our DFT code's and VASP's mean charges of an element differed by 0.01 e in the median, and by about 0.3 e at most, in perchlorates, where our DFT code's match a calculation with all the electrons."}, "notes": ["A Bader charge is not an oxidation state: in a salt it's usually smaller, and in an alloy it also counts how the atoms share the space.", "Our own script averages the atoms' charges, and gives any maximum of the density on a bond between two like atoms of a non-metal or metalloid to those atoms.", "The remaining notes are on the crystal's structure and ground state.", "In our tests on oxides, the gap in r²SCAN with a U missed measured ones by 0.5 eV on average, and was about as often too wide as too narrow.", "r²SCAN+U can choose the wrong magnetic order, or give one to a crystal that really has none."], "caution": "The crystal's structure or ground state is in some doubt; see the notes after the results.", "values": {"mean_charges_e": {"Mn": 1.59, "Fe": 1.53, "P": 3.88, "O": -1.55}, "mean_basin_volumes_Å3": {"Mn": 11.3, "Fe": 11.1, "P": 2.7, "O": 14.4}}, "structure": {"cell": {"a": 6.271, "b": 11.28, "c": 8.862, "beta": 99.65}, "sites": [["Mn", "2a", 0.0794, 0, 0.2219], ["Mn", "2a", 0.3964, 0.5359, 0.5631], ["Mn", "2a", 0.4144, 0.8394, 0.7708], ["Fe", "2a", 0.123, 0.3056, 0.4257], ["Fe", "2a", 0.1307, 0.6157, 0.1351], ["Fe", "2a", 0.3711, 0.2248, 0.863], ["P", "2a", 0.0569, 0.3354, 0.103], ["P", "2a", 0.1389, 0.0572, 0.5908], ["P", "2a", 0.3623, 0.7822, 0.4065], ["P", "2a", 0.445, 0.5067, 0.8943], ["O", "2a", 0.0119, 0.4612, 0.0343], ["O", "2a", 0.0763, 0.2466, 0.9754], ["O", "2a", 0.0715, 0.4827, 0.4324], ["O", "2a", 0.1259, 0.1404, 0.7277], ["O", "2a", 0.1155, 0.7961, 0.8031], ["O", "2a", 0.1419, 0.13, 0.4428], ["O", "2a", 0.1597, 0.8567, 0.3629], ["O", "2a", 0.2381, 0.508, 0.7733], ["O", "2a", 0.2647, 0.3373, 0.2246], ["O", "2a", 0.3465, 0.9842, 0.6229], ["O", "2a", 0.3556, 0.7171, 0.5593], ["O", "2a", 0.3808, 0.0484, 0.1971], ["O", "2a", 0.3757, 0.6903, 0.2781], ["O", "2a", 0.4231, 0.3526, 0.5761], ["O", "2a", 0.4262, 0.5935, 0.0249], ["O", "2a", 0.4901, 0.3799, 0.9608]], "relaxed_in": "r²SCAN+U (U = 1.7 eV on Mn and 2.5 eV on Fe)", "starting_structure": "a calculated one from the Materials Project"}, "ground_state": {"method": "r²SCAN+U", "program": "our DFT code", "energy_above_hull_meV_per_atom": 11, "magnetic_order": "ferrimagnetic", "kind_of_order_is_decided_in_this_method": false}, "notes_on_the_results": {"notes": ["The remaining notes are on the crystal's structure and ground state.", "The magnetic order is undecided, since the lowest states are too close to rank with confidence."]}, "run_times": {"this_property": ["Our DFT code, r²SCAN+U single point with Bader charges (52 atoms, 72 k-points, spin-polarised): 5.6 min on 16 vCPUs (Intel Xeon)."]}}